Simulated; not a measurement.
{"formula": "SrAu2", "space_group": "Imma", "property": "surface energy and work function", "of": {"face": "(1 0 1)", "termination": "Sr, with 2 Au at 1.24 Å beneath it as cut"}, "method": {"name": "r²SCAN on a slab", "program": "dft", "known_error": "In our r²SCAN tests, work functions were 0.2 eV too low on average and up to 0.7 (37 faces of 16 crystals), and five elements' mean surface energies within 21% of measurement; compounds' are untested."}, "notes": ["The surface stress is rough: in our test on one face of a metal, it went from 0.8 to 1.9 N/m with the mesh and the thickness.", "The cut breaks 33.4 Sr–Au (3.30 to 3.45 Å), 5.6 Au–Au (2.77 Å) and 5.6 Sr–Sr (3.82 Å) bonds per nm², for the two new faces together.", "The slab is bare and stoichiometric. A learned potential (PET-OMat) chose its cut and starting positions, from which r²SCAN relaxed it. A reconstruction may have been missed, and no other thickness was tried.", "The values leave out spin–orbit coupling."], "values": {"surface_energy_J_per_m2": 0.92, "work_function_eV": 2.2, "tensile_surface_stress_averaged_over_directions_N_per_m": 0.8, "outer_atoms_move_out_from_slab_middle_A": {"Sr": -0.37}}, "structure": {"cell": {"a": 4.761, "b": 7.549, "c": 8.247}, "sites": [["Sr", "4e", 0, 0.25, 0.0365], ["Au", "8h", 0, 0.0418, 0.6638]], "relaxed_in": "r²SCAN", "starting_structure": "a measured one from the Crystallography Open Database", "slab": {"atoms": 24, "thickness_A": 16.5, "surface_cell": {"a": 6.08, "b": 6.08, "gamma": 103.2}}}, "ground_state": {"method": "r²SCAN", "program": "dft", "energy_above_hull_meV_per_atom": 0, "magnetic_order": "none"}, "notes_on_the_results": {"notes": ["Another cut of this face gives 0.87 J/m²."]}, "run_times": {"this_property": ["The learned potential PET-OMat, first guess at the structure, which DFT may not use (6 atoms): 12 s on 4 vCPUs (AMD EPYC).", "The learned potential PET-OMat, screening and relaxations of candidate slabs, 4 runs (at most 112 atoms): from 28 s (1 face) to 1.8 min (12 faces) on 16 vCPUs, summing to 3.4 min.", "r²SCAN relaxation in a fixed cell (18 atoms, 64 k-points, cell with vacuum, 4 steps): 2.2 min on 4 vCPUs (Intel Xeon Platinum 8259CL).", "r²SCAN relaxation in a fixed cell, 5 runs (cell with vacuum): from 29 s (24 atoms, 40 k-points, 4 steps) to 38 s (24 atoms, 36 k-points, 4 steps) on 16 vCPUs (AMD EPYC), summing to 2.7 min.", "r²SCAN single point, 3 runs: from 27 s (6 atoms, 12×12×12 k-mesh) to 99 s (18 atoms, 144 k-points, cell with vacuum) on 4 vCPUs, summing to 3.5 min.", "r²SCAN single point, 6 runs: from 20 s (6 atoms, 1,536 k-points) to 55 s (24 atoms, 96 k-points, cell with vacuum) on 16 vCPUs (AMD EPYC), summing to 3.8 min.", "Together these used 3.0 vCPU-hours.", "These runs were for 6 cuts of its faces together."]}}